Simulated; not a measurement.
{"material": "amorphous In₁₂Se₈₈", "nominal_atomic_percent": {"In": 12.0, "Se": 88.0}, "how_its_cells_were_made": "A learned potential (a NEP) cooled 6 melts of about 100 atoms (starting temperature 1200 K) at 0.7 K/ps, under 0.3 GPa, and another, PET-MAD, annealed them. VASP, in r²SCAN+rVV10 without spin, then relaxed each glass's atoms and volume at 0 K. The melts were cooled under a load, which was chosen to bring six trial glasses near their measured densities. So fast a quench leaves more disorder than a real glass has, and the composition may really crystallise or unmix.", "cells": 6, "density": {"method": "The volume that VASP's r²SCAN+rVV10 gave after the learned potential's quench.", "known_error": "It was about 4% under the measured density in 32 chalcogenide glasses and films.", "g_per_cm3": 4.56}, "thermal_conductivity": {"method": "Calculated by the harmonic theory of Allen and Feldman, in r²SCAN+rVV10 without spin, by our plane-wave PAW DFT code. That relaxed each cell's atoms again at its volume, to 0.003 eV/Å, and found its force constants by perturbation theory, at 300 eV and Γ. They were interpolated to 4×4×4 wavevectors, with the long-ranged forces of the Born charges. Those forces are left out in cells 1, 2, 4, 5 and 6, where the filled and empty levels at that k-point, which may be a defect's, lie within 0.5 eV, and the levels there are smeared by 0.05 eV. A mode's diffusivity sums its couplings to the others by the heat flux, and we gave that sum's delta function a Gaussian's standard deviation of 0.34 to 0.35 meV, which is four spacings of the lower half of the modes. The modes have Bose–Einstein statistics, and the structure is frozen at every temperature. Anharmonicity, the long free paths of sound waves, any electrons' heat and a film's interfaces are left out.", "known_error": "It usually reads low, and it failed its check on changes. For about 35 chalcogenide glasses and films at room temperature, it gave a median of about 0.75 of the measured value, and 0.6 to 1.15 for eight in ten. Most bulk selenides read about 0.7, as did Ge₂Sb₂Te₅, the best-measured film, while one laboratory's films and two Te-rich glasses mostly read high. It followed the changes among bulk Ge–Ga–Se glasses, but among like tellurides it did worse than assuming none. Other temperatures are unchecked, and many such glasses soften or crystallise below 600 K.", "numerical_tests": "In tests on about ten chalcogenide cells, another k-point moved the value at 300 K by up to 4%, and the recommended 500 eV by about 1% at most. Leaving out the Born charges' forces lowered it by 2 to 6%. VASP's force constants, with our own sum, gave 7% more in one cell. Twice the atoms moved GeSe₂'s by −1 ± 3%.", "cautions": ["Some of these results are doubtful; see the notes after them."], "at_300_k_w_per_m_k": 0.135, "its_standard_error_over_the_cells": 0.004, "by_cell_at_300_k_w_per_m_k": {"1": 0.149, "2": 0.141, "3": 0.126, "4": 0.128, "5": 0.124, "6": 0.141}, "thermal_diffusivity_at_300_k_mm2_per_s": 0.103, "by_temperature_w_per_m_k": {"100 K": 0.125, "150 K": 0.131, "200 K": 0.133, "250 K": 0.134, "300 K": 0.135, "400 K": 0.135, "500 K": 0.136, "600 K": 0.136}, "notes_on_the_results": {"cautions": ["In cell 2, some interpolated modes away from Γ are imaginary, and are left out.", "Cell 3: It had an imaginary mode of 3.9 cm⁻¹ at Γ, and was pushed along that and relaxed again."]}}, "minimum_thermal_conductivity": {"method": "Cahill and Pohl's formula, for comparison, with the speeds of sound from Voigt's averages of VASP's r²SCAN+rVV10 elastic constants. For those a learned potential proposed how the ions follow a strain.", "known_error": "It reads high. For about 35 chalcogenides, the value at 300 K was a median 1.3 times the measured one, and 1.1 to 2.1 for eight in ten. Such cells' Young's moduli average about 14% under the measured ones, so the speeds are probably a little low.", "longitudinal_and_transverse_speeds_km_per_s": [2.13, 1.14], "at_300_k_w_per_m_k": 0.25, "at_high_temperature_w_per_m_k": 0.25}, "thermodynamics": {"method": "Our harmonic sums over the same r²SCAN+rVV10 modes of our DFT code, at constant volume.", "known_error": "They weren't checked against measurements. They leave out anharmonicity, expansion, the glass transition and the configurational entropy.", "heat_capacity_j_per_g_k": {"100 K": 0.222, "150 K": 0.257, "200 K": 0.273, "250 K": 0.282, "300 K": 0.287, "400 K": 0.292, "500 K": 0.295, "600 K": 0.296}, "vibrational_entropy_at_300_k_j_per_k_and_mole_of_atoms": 44.5, "zero_point_energy_mev_per_atom": 23.6}, "vibrations": {"method": "Our sums over the same harmonic r²SCAN+rVV10 modes and Allen–Feldman diffusivities of our DFT code, with the cells pooled. A participation ratio is 1 where all atoms share a mode's energy equally.", "known_error": "They weren't checked against measurements. In four cells of various glasses, VASP's wavenumbers agreed within about 5 cm⁻¹ (root mean square). So small a cell describes the lowest band poorly, and overstates a localised mode's participation ratio.", "columns": ["per cent of the modes", "their mean diffusivity in mm²/s", "per cent of the conductivity at 300 K", "their mean participation ratio at Γ", "per cent of the infrared intensity at Γ, by the Born charges of cell 3"], "by_wavenumber_per_cm": {"0 to 20": [3.6, 0.389, 14.1, 0.4, 0.3], "20 to 40": [10.8, 0.242, 26.5, 0.48, 2.1], "40 to 60": [13.1, 0.178, 23.5, 0.48, 5.0], "60 to 80": [11.4, 0.129, 14.8, 0.44, 8.7], "80 to 100": [9.2, 0.094, 8.6, 0.38, 7.2], "100 to 120": [8.2, 0.064, 5.2, 0.28, 5.3], "120 to 140": [5.6, 0.035, 1.9, 0.19, 5.1], "140 to 160": [4.2, 0.022, 0.9, 0.11, 13.6], "160 to 180": [4.4, 0.019, 0.8, 0.11, 10.3], "180 to 200": [3.7, 0.018, 0.6, 0.12, 14.1], "200 to 220": [5.5, 0.016, 0.8, 0.11, 11.8], "220 to 240": [6.1, 0.018, 1.0, 0.13, 6.6], "240 to 260": [6.3, 0.011, 0.6, 0.1, 4.5], "260 to 280": [6.9, 0.008, 0.5, 0.07, 4.5], "280 to 300": [1.0, 0.001, 0.0, 0.03, 0.9], "300 to 320": [0.2, 0.002, 0.0, 0.03, 0.0], "320 to 340": [0.1, 0.0, 0.0, 0.02, 0.0]}}, "run_times": ["r²SCAN+rVV10 relaxation, perturbation theory and Allen–Feldman sums in our DFT code, 5 runs (100 atoms): 942 to 1,194 s each on 16 vCPUs (AMD EPYC).", "r²SCAN+rVV10 relaxation, perturbation theory with a field and Allen–Feldman sums in our DFT code (100 atoms): 2,329 s on 16 vCPUs (AMD EPYC)."]}